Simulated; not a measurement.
{"formula": "La12Co6Au", "space_group": "Im-3", "property": "electric field gradients and quadrupole couplings", "method": {"name": "r²SCAN", "program": "dft", "known_error": "In our tests on 74 crystals, none a known magnet or with a U, 83 quadrupole couplings lay typically 10% from the measured ones, but small ones can be far off, and in four salts with nearly degenerate d orbitals Fe's Mössbauer splittings were mostly 1.6 to 3 times too large."}, "notes": ["The gradients are for atoms at rest. Vzz is the tensor's principal value of largest size. A coupling is the size of eQVzz/h, for the isotope's tabulated quadrupole moment Q (Stone, IAEA, INDC(NDS)-0833, 2021).", "Spin–orbit coupling is left out, which can move the gradients at and beside Au. In our tests it moved some heavy elements' by next to nothing, and Bi's in Bi₂Se₃ by over half.", "The remaining notes are on the crystal's structure and ground state.", "r²SCAN puts the magnetic metals Cr, Fe and Co too low in energy beside many of their compounds, so one that has been made can seem unstable, most of all where that element is among its competing phases.", "r²SCAN can give a metal moments that are too large, or that the real one lacks, and can choose the wrong order."], "caution": "Some of these results are doubtful; see the notes after them.", "values": {"sites": {"La": {"Vzz_1e21_V_per_m2": -8.81, "asymmetry": 0.46, "isotope": "139La", "quadrupole_coupling_size_MHz": 43.9, "highest_NQR_line_MHz": 9.2}, "Co": {"Vzz_1e21_V_per_m2": -3.21, "asymmetry": 0.22, "Vzz_axis": "along ⟨100⟩", "isotope": "59Co", "quadrupole_coupling_size_MHz": 32.6, "highest_NQR_line_MHz": 6.95}, "Au": {"Vzz_1e21_V_per_m2": null}}}, "structure": {"cell": {"a": 10.1}, "sites": [["La", "24g", 0, 0.1913, 0.3077], ["Co", "12e", 0.1128, 0, 0.5], ["Au", "2a", 0, 0, 0]], "relaxed_in": "r²SCAN", "starting_structure": "a calculated one from the Alexandria database"}, "ground_state": {"method": "r²SCAN", "program": "dft", "energy_above_hull_meV_per_atom": 80, "magnetic_order": "ferrimagnetic", "kind_of_order_is_decided_in_this_method": false}, "notes_on_the_results": {"notes": ["In 10²¹ V/m², Vzz comes out as −1.01 (asymmetry 0.72) at Au. That isn't given as a value, since this run lacks the harder PAW data that we use for that element.", "By Löwdin's projections, Co's d orbitals hold 7.92 electrons, and dxy + dx²−y² − (dxz + dyz)/2 − dz² is −0.01, with z along the axis of Vzz. These counts move charge from anions to cations, so they compare only between sites with like neighbours, and to about 0.03 electron. A positive imbalance makes Vzz more positive, but uneven p orbitals, which aren't counted, often outweigh it.", "At La, a coarser mesh of k-points may change the gradient by up to a quarter, or by 0.04 × 10²¹ V/m² where it is small.", "The gradients are those of the magnetic state, whose order, uneven filling of the orbitals or slight distortion can give a site a gradient or an asymmetry that the structure's symmetry forbids. Where it makes a site's atoms differ, the largest is given. Vzz runs from −3.21 to −2.45 at Co and from −8.81 to −8.23 at La. An NQR line leaves out the hyperfine field of that order, which would split it.", "The remaining notes are on the crystal's structure and ground state.", "The magnetic order is undecided, since the lowest states are too close to rank with confidence.", "A non-collinear magnetic order, of which none was calculated, is likely to be lower."]}, "run_times": {"this_property": ["r²SCAN single point with electric field gradients, 2 runs (19 atoms, spin-polarised): 3.0 min (6×6×6 k-mesh) and 5.0 min (8×8×8 k-mesh) on 16 vCPUs.", "r²SCAN single point (19 atoms, 6×6×6 k-mesh, spin-polarised): 3.2 min on 16 vCPUs (AMD EPYC).", "Together these used 3.0 vCPU-hours."]}}